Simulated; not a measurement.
{"formula": "Cs2Tl2MnCl6", "space_group": "C2/m", "property": "band gap", "method": {"name": "HSE06, without phonons or spin–orbit coupling, but for the values that name the coupling", "program": "dft", "known_error": "In our tests on 44 magnetic insulators of 3d metals, HSE06 missed the measured gap, mostly an edge of absorption, by 0.7 eV on average, and was usually too wide."}, "notes": ["HSE06's band edges were sought on its k-mesh, at points where the ground state's bands lie at or near their edges, and where its own levels pointed to a narrower gap. So a place that symmetry doesn't fix is usually taken from those bands, and is only rough.", "Excitations within a partly filled d shell can absorb light far below this gap.", "That is with the moments along c, and is only an estimate, since a magnet's band edges may be other states in the two methods.", "Coordinates of k are in the reciprocal axes of the conventional cell.", "The remaining notes are on the crystal's structure and ground state.", "r²SCAN+U+rVV10 can choose the wrong magnetic order, or give one to a crystal that really has none."], "caution": "The crystal's structure or ground state is in some doubt; see the notes after the results.", "structure": {"cell": {"a": 8.546, "b": 13.3, "c": 6.953, "beta": 111.72}, "sites": [["Cs", "4g", 0, 0.3478, 0], ["Tl", "4h", 0, 0.1806, 0.5], ["Mn", "2a", 0, 0, 0], ["Cl", "4i", 0.1643, 0, 0.7569], ["Cl", "8j", 0.2026, 0.1352, 0.2231]], "relaxed_in": "r²SCAN+U+rVV10 (U = 1.7 eV on Mn)", "starting_structure": "a calculated one from the Alexandria database"}, "values": {"band_gap_eV": 4.16, "gap_type": "direct", "valence_top_at": "near k = (0.57, 0, −0.04)", "conduction_bottom_at": "near k = (0.57, 0, −0.04)", "least_direct_gap_eV": 4.16, "band_gap_with_spin_orbit_eV": 3.94, "sizes_of_the_largest_moments_within_atomic_spheres_μB": {"Mn": 4.53}}, "ground_state": {"method": "r²SCAN+U+rVV10", "program": "dft", "energy_above_hull_meV_per_atom": 90, "band_gap_eV": 3.47, "band_gap_with_spin_orbit_eV": 3.25, "magnetic_order": "ferromagnetic", "kind_of_order_is_decided_in_this_method": false}, "notes_on_the_results": {"notes": ["Both edges belong to the majority spin.", "The gap with spin–orbit coupling is HSE06's, less the 0.22 eV that the coupling takes from the gap in r²SCAN+U+rVV10 on this structure.", "The remaining notes are on the crystal's structure and ground state.", "The magnetic order is undecided, since the lowest states are too close to rank with confidence."]}, "run_times": {"this_property": ["HSE06 single point with band energies (11 atoms, 20 k-points, bands at 7 k-points, spin-polarised): 17 s on 16 vCPUs (AMD EPYC)."]}}